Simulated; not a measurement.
{"formula": "Ra2SrUO6", "space_group": "P2_1/c", "property": "relaxed structure and formation energy", "method": {"name": "r²SCAN", "program": "dft", "known_error": "On compounds of Pa to Cm in our tests, with or without rVV10, it missed over 50 measured formation enthalpies by 0.07 to 0.08 eV per atom and 147 volumes by 2.2% on average."}, "notes": ["DFT took every step of the relaxation. No distortion of lower symmetry was looked for, except any that an order of spins or orbitals brings, so the crystal may be unstable against one.", "The values with spin–orbit coupling rest on a further run, with no atom moved. All the others leave it out. With Pa to Cm we haven't tested the coupling's effect on the formation energy against measurement, and it can differ much between functionals and between programs.", "The hull is built from a list of measured and predicted phases of these elements, in the same method. Most of those were relaxed by a learned potential and then loosely by DFT, which in a few left the potential's cell as it was.", "In our tests the cohesive energies of Th to Cm missed by up to 1 eV per atom.", "A label such as O1 counts that element's sites, in the structure's order.", "Through its 9 O, Ra shares faces with 1 Sr and 1 U, edges with 6 Ra, 3 Sr and 3 U, and corners with 6 Ra. Through its 6 O, Sr shares faces with 2 Ra, edges with 6 Ra, and corners with 6 U. Through its 6 O, U shares faces with 2 Ra, edges with 6 Ra, and corners with 6 Sr.", "The formation energy is relative to bcc Ra, fcc Sr (ferromagnetic in r²SCAN, unlike the real metal; the moments lower that metal by about 8 meV per Sr atom), α-U and O₂ molecules.", "Nearly all the compounds of Ra from which the hull is built are copies of like elements' compounds, so a missing competing phase is likelier than usual.", "Radium and uranium have no stable isotopes, so this crystal is radioactive.", "Where empty 5f levels set the gap, that in r²SCAN can be far narrower than a hybrid functional's, and we haven't tested it against measurement.", "With spin–orbit coupling a gap in r²SCAN is usually too narrow, so it needn't be nearer the real one than the gap without."], "values": {"formation_energy_eV_per_atom": -3.285, "energy_above_hull_meV_per_atom": 0, "cohesive_energy_eV_per_atom": 6.01, "band_gap_eV": 2.5, "gap_is_direct": true, "least_direct_gap_eV": 2.5, "density_g_per_cm3": 8.04, "volume_Å3_per_atom": 18.04, "magnetic_order": "none", "formation_energy_with_spin_orbit_eV_per_atom": -3.311, "band_gap_with_spin_orbit_eV": 2.13, "least_direct_gap_with_spin_orbit_eV": 2.14, "dimensions_of_bonding": 3, "is_polar": false, "nearest_neighbours_Å": {"U–O": 2.09, "Sr–O": 2.47, "Ra–O": 2.78}, "neighbours": {"Ra": "9 O at 2.78 to 3.41 Å [3 more O at 3.61 to 3.68 Å]", "Sr": "6 O (2 at 2.47 and 4 at 2.48 Å) [SrO₆ octahedron]", "U": "6 O (4 at 2.09 and 2 at 2.10 Å) [UO₆ octahedron]", "O1": "1 U at 2.09 Å, 1 Sr at 2.48 Å and 3 Ra (1 at 2.78, 1 at 3.01 and 1 at 3.41 Å)", "O2": "1 U at 2.09 Å, 1 Sr at 2.47 Å and 3 Ra (1 at 2.84, 1 at 3.01 and 1 at 3.28 Å)", "O3": "1 U at 2.10 Å, 1 Sr at 2.48 Å and 3 Ra (1 at 2.81, 1 at 3.02 and 1 at 3.25 Å)"}, "shortest_distances_of_other_pairs_Å": {"Ra–U": 3.78, "Ra–Sr": 3.78}, "lowest_mixture_of_other_formulas": [{"formula": "Ra3UO6", "space_group": "P2_1/c", "share_of_atoms": 0.5, "formation_energy_eV_per_atom": -3.173, "structure_is_by_analogy": true}, {"formula": "RaSr2UO6", "space_group": "Pc", "share_of_atoms": 0.5, "formation_energy_eV_per_atom": -3.297, "structure_is_by_analogy": true}], "energy_above_that_mixture_meV_per_atom": -50}, "structure": {"cell": {"a": 6.374, "b": 6.328, "c": 10.952, "beta": 125.24}, "sites": [["Ra", "4e", 0.2562, 0.018, 0.7505], ["Sr", "2a", 0, 0, 0], ["U", "2d", 0.5, 0, 0.5], ["O", "4e", 0.2005, 0.0139, 0.2725], ["O", "4e", 0.2873, 0.7073, 0.0373], ["O", "4e", 0.3369, 0.2463, 0.041]], "relaxed_in": "r²SCAN", "before_relaxation": {"source": "a guess, made by putting other elements into another crystal's structure, with its cell estimated from like compounds, by learned potentials and a fit to DFT's volumes", "space_group": "P2_1/c", "cell": {"a": 6.349, "b": 6.403, "c": 10.974, "beta": 125.05}, "sites": [["Ra", "4e", 0.2577, 0.0323, 0.749], ["Sr", "2a", 0, 0, 0], ["U", "2d", 0.5, 0, 0.5], ["O", "4e", 0.184, 0.0318, 0.2733], ["O", "4e", 0.2801, 0.6931, 0.0435], ["O", "4e", 0.363, 0.2358, 0.0531]]}}, "notes_on_the_results": {"notes": ["Another structure of this formula, one built by analogy with a form of Ba₂SrUO₆, in space group R-3, lies 2 meV per atom above the crystal, which counts as a tie, and has nearly the same volume.", "The relaxed crystal is itself among the listed phases, one built by analogy with a form of Ba₂SrUO₆.", "No moments survive from a start with parallel spins.", "The band gap is direct, at Γ. The conduction bands are as low at the zone-boundary point k = (0.5, 0, 0), to within 0.01 eV. Here k is in the reciprocal axes of the conventional cell."]}, "run_times": {"relaxation_and_ground_state": ["r²SCAN single point, 2 runs (20 atoms): 18 s (18 k-points) and 63 s (24 k-points, spin-polarised) on 4 vCPUs (Intel Xeon).", "r²SCAN single point (20 atoms, 120 k-points): 8 s on 16 vCPUs (AMD EPYC).", "r²SCAN relaxation (20 atoms, 24 k-points, 8 steps): 28 s on 16 vCPUs (AMD EPYC).", "r²SCAN single point with band energies, 2 runs (20 atoms, 24 k-points): 8 s (bands at 41 k-points) and 24 s (bands at 84 k-points) on 16 vCPUs.", "r²SCAN+SOC single point with band energies, 2 runs (20 atoms, 18 k-points): 97 s (bands at 11 k-points) and 15 min (with a search for the band edges over many further k-points) on 16 vCPUs (Intel Xeon).", "Together these used 4.9 vCPU-hours."]}}